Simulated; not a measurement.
{"formula": "Cu2ZnSiS4", "space_group": "Pc", "property": "barrier to an ion's migration", "of": {"ion": "Cu", "charge": 1, "mechanism": "vacancy", "path": "the easiest that leads in all three directions"}, "method": {"name": "r²SCAN in a supercell, on paths from nudged elastic bands in the learned potential PET-MAD", "program": "The DFT code, with UPET 0.3.1 and ASE 3.30 for the paths", "known_error": ""}, "notes": ["The barrier is the least energy, above the lowest form of one isolated vacancy, at which the hops that were found join into one network in three directions. The energy to make the vacancy, its binding to other defects, and zero-point motion are left out.", "The supercell has 64 atoms and repeats every 11.5 Å, with the crystal's lattice held. The vacancy is made by removing Cu⁺, against a uniform background charge, so no polaron goes with it.", "The potential's own figures, the neighbours at the saddle and the size corrections come from structures that the learned potential PET-MAD relaxed and DFT didn't. The potential was trained on r²SCAN, and has no notion of charge.", "Each energy has its own size correction, for the strain between the defect and its periodic copies, which the potential finds in a cell of 256 atoms.", "An element's sites are numbered in the order in which the structure lists them.", "The search follows a limited number of forms and hops, and can miss a lower path.", "Fixed settings of the search for hops, unless a run says otherwise: BFGS relaxes the defect's forms to 0.015 eV/Å or for 150 steps, whichever comes first. Each hop is first relaxed halfway along, in up to 5 of the roomiest ways past the atoms in between. Only hops that may bear on a barrier, and a few more, get a band, by one of those ways. Another way gets one only if its middle lies below that band's top, so a lower way can be missed. A band starts with 5 to 9 images between its ends, and has springs of 1 eV/Å² and the improved tangent. FIRE moves it to 0.3 eV/Å or for 25 steps, and then, with its top image climbing and looser limits for the others, to 0.04 eV/Å or for 80 steps. A band that passes a resting place is split there. A top image that hasn't settled is then moved on its own, by BFGS. A hop is given up if its ends relax to other places, if over 0.12 eV/Å is left on its top image, or if an atom jumps over 2.2 Å between images. In a larger cell BFGS relaxes each form and saddle to 0.01 eV/Å or for 110 steps, with a saddle kept from moving along its unstable mode, or along its band if none is found. It counts as lost there if its fastest atom's distance to one of its 4 nearest neighbours changes by over 0.3 Å. Any band still running 120 minutes into the search is stopped, and so is any relaxation at 180 minutes.", "Fixed settings of the denser bands in PET-MAD: up to 12 hops that still have no saddle, and may decide the easiest path or the barrier that was asked for, get such bands from two starts, and keep the lower. Those have 7 to 35 images between their ends, whatever number the run has set, and springs of 5 eV/Å². FIRE moves them whole for up to 250 steps, and only then do their top images climb, by BFGS. They are given up 220 minutes into the search, and in this potential the search's other two limits on time are 180 minutes longer than usual.", "Fixed settings of DFT's correction of a hop: it takes up to 10 quasi-Newton steps, which start from the potential's force constants and move no atom over 0.2 Å. They end once the next is predicted to change the energy by under 0.02 eV, or 0.06 after the last that is allowed, and that change is added. A saddle whose first forces reach 0.15 eV/Å (rms) is also tested by a step off it, if any step is left.", "The remaining notes are on the crystal's structure and ground state.", "r²SCAN puts Cu's and Ag's filled d levels too high, so such a compound's gap is typically 0.6 to 1.1 eV too narrow, and can close."], "values": {"barrier_in_all_three_directions_eV": 1.04, "hops_calculated_in_DFT": [{"between": "Cu1 and Cu2", "length_Å": 3.78, "direction": "along ⟨121⟩", "saddle_above_the_lowest_form_eV": 1.04}], "energy_above_the_lowest_form_eV": {"Cu2": 0.0, "Cu1": 0.0}, "neighbours_of_the_moving_ion": {"at_the_limiting_saddle": "3 S at 2.21 to 2.41 Å and 1 Zn at 2.62 Å", "nearest_other_atom_there": "S at 2.92 Å", "nearest_S_there_had_they_not_moved": "2.02 to 2.49 Å", "nearest_S_when_it_is_on_its_lattice_site": "4 at 2.29 Å"}, "size_correction_in_the_barrier_eV": -0.02, "by_the_learned_potential_alone": {"barrier_in_all_three_directions_eV": 1.0, "energies_along_the_limiting_hop_without_size_correction_eV": [0.0, 0.17, 0.48, 0.86, 1.02, 0.88, 0.52, 0.2, 0.01], "limiting_hop_bows_by_Å": 0.8}}, "structure": {"cell": {"a": 6.112, "b": 6.368, "c": 9.575, "beta": 129.64}, "sites": [["Cu", "2a", 0, 0.1542, 0], ["Cu", "2a", 0.2458, 0.329, 0.7508], ["Zn", "2a", 0.747, 0.3254, 0.2467], ["Si", "2a", 0.5033, 0.1732, 0.499], ["S", "2a", 0.1566, 0.175, 0.5034], ["S", "2a", 0.3762, 0.3297, 0.2586], ["S", "2a", 0.6209, 0.1424, 0.9947], ["S", "2a", 0.8625, 0.3263, 0.7397]], "relaxed_in": "r²SCAN", "starting_structure": "a calculated one from the Materials Project"}, "ground_state": {"method": "r²SCAN", "program": "dft", "energy_above_hull_meV_per_atom": 0, "magnetic_order": "none"}, "notes_on_the_results": {"notes": ["As the potential relaxes it, without DFT, the vacancy is lowest at Cu1. It is 0.01 eV higher at Cu2.", "For the lowest vacancy, the limiting saddle and the other form, DFT's energy is that of a structure which the potential relaxed and DFT didn't, since DFT's forces on it were already small. The path also needs 3 other kinds of hop, with lower saddles, which this calculation left to the potential.", "On the potential's vacancy and saddle, r²SCAN found forces of 0.04 eV/Å (rms), for which the change from relaxing, under 0.02 eV, was only estimated.", "Of 8 candidate hops, the potential has a finished band for each. With no correction for the cell's size, it has the limiting hop's top at 1.02 eV. The lowest hops that this calculation left to the potential are one from Cu1 to Cu2, of 3.59 Å along ⟨121⟩, with its top at 0.67 eV; one from Cu1 to Cu2, of 3.71 Å, at 0.74 eV; one from Cu1 to Cu2, of 3.76 Å, at 0.78 eV.", "The easiest path, which crosses the crystal along c, takes 0.80 eV, by a calculation that rests partly on structures which only the potential relaxed.", "In the supercell the potential has 0.74 eV for the saddle that limits its own easiest path, and on the same structures, with no atom moved, a second potential, PET-OMat, has 0.78 eV."]}, "run_times": {"this_property": ["The learned potential PET-MAD, relaxations and nudged elastic bands for a vacancy's hops, then single points of the smaller cell in PET-OMat (63 atoms, at least 8 paths, minima and saddles relaxed again with 255 atoms): 2.1 min on 16 vCPUs (Intel Xeon).", "The learned potential PET-MAD, finite-difference Hessian to precondition DFT's steps, 3 runs (63 atoms): 35 to 40 s each on 4 vCPUs (AMD EPYC), summing to 1.9 min.", "r²SCAN single point, 3 runs (63 atoms, 1 k-point, charged cell): 29 to 38 s each on 4 vCPUs (Intel Xeon), summing to 97 s.", "Together these used 47 vCPU-minutes."]}}